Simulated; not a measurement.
{"formula": "HgZn2O3", "space_group": "Fdd2", "property": "quasiparticle band gap", "method": {"name": "G₀W₀ from HSE06 with the DFT code's correction for the incomplete basis and the self-energy's off-diagonal terms, without phonons or spin–orbit coupling", "program": "The DFT code, with the basis correction and the off-diagonal terms from", "known_error": "In our tests on 8 compounds of Zn, G₀W₀ from HSE06 with the basis correction and the self-energy's diagonal alone missed 4 measured band gaps by 0.7 eV on average (by 21% in the median) and by 1.1 at worst, and was always too wide. It lay from 0.38 eV above to 1.57 eV above the 4 measured optical gaps, which excitons can lower, and differed from them by 25% in the median. Spin–orbit coupling was left out of those tests. This record also has the off-diagonal terms, which usually narrow the gaps of Zn's oxides. With them, we have no test against measurement on like compounds."}, "notes": ["Spin–orbit coupling on Hg can narrow the gap by tenths of an eV or more where its p or d states form a band edge, above all a degenerate one."], "caution": "The crystal's structure or ground state is in some doubt; see the notes after the results.", "values": {"band_gap_eV": 1.6, "gap_type": "direct", "valence_top_at": "Γ", "conduction_bottom_at": "Γ", "least_direct_gap_eV": 1.6, "numerical_error_eV": 0.25, "quasiparticle_weight_at_valence_top": 0.74, "quasiparticle_weight_at_conduction_bottom": 0.8, "gap_between_the_same_states_in_HSE06_eV": 0.9, "gap_between_the_same_states_with_bare_exchange_eV": 8.1, "band_gap_with_spin_orbit_eV": null}, "structure": {"cell": {"a": 6.769, "b": 20.435, "c": 9.324}, "sites": [["Hg", "16b", 0.0091, 0.1715, 0], ["Zn", "8a", 0, 0, 0.4919], ["Zn", "8a", 0, 0, 0.9938], ["Zn", "16b", 0.0004, 0.3364, 0.9938], ["O", "16b", 0.0016, 0.2636, 0.1336], ["O", "16b", 0.0232, 0.4235, 0.6169], ["O", "16b", 0.0276, 0.0816, 0.6054]], "relaxed_in": "r²SCAN", "starting_structure": "a calculated one from the Alexandria database"}, "ground_state": {"method": "r²SCAN", "program": "dft", "energy_above_hull_meV_per_atom": 82, "band_gap_eV": 0.0, "band_gap_with_spin_orbit_eV": 0.0, "magnetic_order": "none"}, "notes_on_the_results": {"notes": ["On 64 k-points, with the screening and the empty bands cut off at 100 eV, G₀W₀'s gap is an unconverged 1.01 eV between the two states that form the edges with the basis correction, but before the bands mix. Extrapolating the mesh, from 24 and 64 points, changes that by +0.05 eV. The DFT code's own correction for the incomplete basis, taken from two further runs on 24 k-points, one without it and one with it and with the program's own choice of bands and screening cutoff, changes it by +0.56 eV. The self-energy's off-diagonal terms, which let the bands mix, are from one more run on that mesh, and change the gap by −0.02 eV. The numerical error is about ±0.25 eV, mostly from the basis. The basis's share of that error isn't measured for this crystal, but is taken as 40% of the correction, and at least 0.25 eV. That of the mixing isn't estimated, and is left out.", "Where HSE06 mixes Zn's filled 3d levels into the valence top, the off-diagonal terms can undo part of that and raise the top, though no second code has checked by how much.", "The weights Z, the gaps between the same states and any remark on the bands' order are for the states before they mix.", "The compact d levels of Hg and Zn converge very slowly with the basis in GW, so where they form a band edge, the gap rests on the DFT code's correction for that basis, and may be off by a few tenths of an eV. Its accuracy isn't established for Hg and Zn, where the error may be larger.", "The gap with spin–orbit coupling isn't given. The coupling's effect is taken from r²SCAN's band edges, and without a hybrid the crystal has hardly any gap.", "The quasiparticle equation is linearised, but for the off-diagonal terms' effect, which is the difference between its roots with and without them. The weights Z are from the runs without the basis correction.", "The DFT code gives the quasiparticle levels and their correction for the basis, and our own scripts extrapolate them in k-points and interpolate them onto a denser mesh of k-points.", "The remaining notes are on the crystal's structure and ground state.", "The ground state's bands, in r²SCAN, touch or overlap only slightly, and that functional can close a real gap."]}, "run_times": {"this_property": ["G₀W₀@HSE06 quasiparticle energies with their ground state, 2 runs (24 atoms, 856 bands, 100 eV screening cutoff): 49 s (9 k-points) and 2.3 min (24 k-points) on 16 vCPUs (AMD EPYC).", "G₀W₀@HSE06 quasiparticle energies with their ground state (24 atoms, 4×4×4 k-mesh, 856 bands, 100 eV screening cutoff): 2.3 min on 60 vCPUs (AMD EPYC).", "r²SCAN single point with band energies, 2 runs (24 atoms, 135 k-points): 14 s (bands at 7 k-points) and 14 s (bands at 4 k-points) on 16 vCPUs (AMD EPYC).", "G₀W₀@HSE06 quasiparticle energies without the basis correction, with their ground state (24 atoms, 24 k-points, 856 bands, 100 eV screening cutoff): 22 min on 4 vCPUs (Intel Xeon).", "G₀W₀@HSE06 quasiparticle energies with the basis correction, with their ground state (24 atoms, 24 k-points, 563 bands, 100 eV screening cutoff): 23 min on 4 vCPUs (Intel Xeon).", "G₀W₀@HSE06 quasiparticle energies with the basis correction and off-diagonal terms, with their ground state (24 atoms, 24 k-points, 563 bands, 100 eV screening cutoff): 12 min on 4 vCPUs (Intel Xeon).", "Together these used 7.1 vCPU-hours."]}}